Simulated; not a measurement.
{"formula": "LaCoGe3", "space_group": "Cmmm", "property": "Bader charges", "method": {"name": "r²SCAN, with Bader's analysis of the density", "program": "our DFT code", "known_error": "In our tests on over 100 crystals, our DFT code's and VASP's mean charges of an element differed by 0.01 e in the median, and by about 0.3 e at most, in perchlorates, where our DFT code's match a calculation with all the electrons."}, "notes": ["Sites are numbered by element in the order of the structure's list, and are given only where an element's atoms differ by 0.05 e or more.", "A Bader charge is not an oxidation state: in a salt it's usually smaller, and in an alloy it also counts how the atoms share the space.", "Our own script averages the atoms' charges, and gives any maximum of the density on a bond between two like atoms of a non-metal or metalloid to those atoms.", "Electrons between the atoms, as in an electride, count as an atom's unless the density has a maximum there.", "The remaining notes are on the crystal's structure and ground state.", "r²SCAN puts the magnetic metals Cr, Fe and Co too low in energy beside many of their compounds, so one that has been made can seem unstable, most of all where that element is among its competing phases.", "r²SCAN can give a metal moments that are too large, or that the real one lacks, and can choose the wrong order."], "caution": "The crystal's structure or ground state is in some doubt; see the notes after the results.", "values": {"mean_charges_e": {"La": 1.48, "Co": -0.39, "Ge": -0.36}, "charges_of_unlike_sites_e": {"Ge1": -0.15, "Ge2": -0.14, "Ge3": -0.81}, "mean_basin_volumes_Å3": {"La": 21.3, "Co": 14.4, "Ge": 20.5}}, "structure": {"cell": {"a": 4.2, "b": 21.775, "c": 4.249}, "sites": [["La", "4i", 0, 0.168, 0], ["Co", "4j", 0, 0.3942, 0.5], ["Ge", "4i", 0, 0.4432, 0], ["Ge", "4j", 0, 0.057, 0.5], ["Ge", "4j", 0, 0.286, 0.5]], "relaxed_in": "r²SCAN", "starting_structure": "a guess, made by putting other elements into a structure that a learned potential had relaxed, and scaling its cell"}, "ground_state": {"method": "r²SCAN", "program": "our DFT code", "energy_above_hull_meV_per_atom": 67, "magnetic_order": "ferromagnetic", "kind_of_order_is_decided_in_this_method": false}, "notes_on_the_results": {"notes": ["The remaining notes are on the crystal's structure and ground state.", "The crystal lies 67 meV per atom above another structure of this formula, a measured one (COD 1527923) in space group I4mm.", "The magnetic order is undecided, since the lowest states are too close to rank with confidence."]}, "run_times": {"this_property": ["Our DFT code, r²SCAN single point with Bader charges (10 atoms, 480 k-points, spin-polarised): 44 s on 16 vCPUs (AMD EPYC)."]}}